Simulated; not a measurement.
{"formula": "Ba6SbAs2I3", "space_group": "C2/m", "property": "Mössbauer parameters", "of": {"nucleus": "121Sb"}, "method": {"name": "r²SCAN+rVV10", "program": "dft", "known_error": "In our tests its isomer shifts missed 16 measured ones by 0.5 mm/s on average, and its quadrupole couplings missed 83 measured ones of various elements, three of them Sb's, by 10% in the median."}, "notes": ["The parameters are for atoms at rest. Velocities are for the γ ray of 37.13 keV. The coupling is eQVzz, for the ground level's tabulated quadrupole moment Q of −543 mb (Stone, IAEA, INDC(NDS)-0833, 2021).", "The isomer shift is against InSb, from the density at the nucleus by a straight line that is fitted to the measured shifts of 16 sites. In our tests that line put InSb itself at +0.47 mm/s, and not at zero. How well it ranks similar crystals hasn't been tested.", "Spin–orbit coupling is left out, which can move the gradients at and beside Sb and I. In our tests it moved some heavy elements' by next to nothing, and Bi's in Bi₂Se₃ by over half.", "The remaining notes are on the crystal's structure and ground state.", "The gap in r²SCAN+rVV10 is typically 20 to 30% too narrow, by our tests."], "values": {"sites": {"Sb": {"isomer_shift_mm_per_s": 1.16, "quadrupole_coupling_mm_per_s": -2.08, "Vzz_1e21_V_per_m2": 4.74, "asymmetry": 0.03, "Vzz_axis": "at 59° to its shortest bond (to Ba)"}}}, "structure": {"cell": {"a": 8.47, "b": 14.669, "c": 8.697, "beta": 108.97}, "sites": [["Ba", "4i", 0.2757, 0, 0.7909], ["Ba", "8j", 0.2428, 0.1728, 0.2096], ["Sb", "2a", 0, 0, 0], ["As", "4g", 0, 0.3332, 0], ["I", "2d", 0, 0.5, 0.5], ["I", "4h", 0, 0.1638, 0.5]], "relaxed_in": "r²SCAN+rVV10", "starting_structure": "a calculated one from the Alexandria database"}, "ground_state": {"method": "r²SCAN+rVV10", "program": "dft", "energy_above_hull_meV_per_atom": 3, "magnetic_order": "none"}, "notes_on_the_results": {"notes": ["By Löwdin's projections, Sb's valence shell holds 1.51 s and 4.05 p electrons, of which the p orbital along the axis of Vzz holds 1.36 electrons, and the two across it 1.34 each on average. These counts move charge from anions to cations, so they compare only between sites with like neighbours, and to about 0.03 electron. In our tests an imbalance of under 0.2 electron followed the gradient poorly. In a few test crystals an s electron was worth about −19 mm/s of shift, and a p electron +1."]}, "run_times": {"this_property": ["r²SCAN+rVV10 single point with electric field gradients (12 atoms, 84 k-points): 7 s on 16 vCPUs (AMD EPYC).", "r²SCAN+rVV10 single point (12 atoms, 84 k-points): 22 s on 16 vCPUs (Intel Xeon).", "Together these used 7.7 vCPU-minutes."]}}